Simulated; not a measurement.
{"formula": "Zn2Sn", "space_group": "Cmcm", "property": "electric field gradients and quadrupole couplings", "method": {"name": "r²SCAN", "program": "dft", "known_error": "In our tests on 74 crystals, 83 quadrupole couplings of various elements lay typically 10% from the measured ones, and within 25% four times in five, though small ones can be far off."}, "notes": ["The gradients are for atoms at rest. Vzz is the tensor's principal value of largest size. A coupling is the size of eQVzz/h, for the isotope's tabulated quadrupole moment Q (Stone, IAEA, INDC(NDS)-0833, 2021). A site's number counts its element's sites in the structure's order.", "Spin–orbit coupling is left out, which can move the gradients at and beside Sn. In our tests it moved some heavy elements' by next to nothing, and Bi's in Bi₂Se₃ by over half.", "The remaining notes are on the crystal's structure and ground state.", "r²SCAN puts grey tin, the reference for Sn, about 0.1 eV per atom too far below white tin, the metal (against the real difference in Mehl et al., arXiv:2010.07168). So a metal's formation energy can be about 0.1 eV too high for each Sn atom, as our fit to measured intermetallics also finds, with a wide scatter. That changes its energy above the hull only where elemental Sn is a competing phase."], "caution": "Some of these results are doubtful; see the notes after them.", "structure": {"cell": {"a": 3.274, "b": 12.55, "c": 5.458}, "sites": [["Zn", "4a", 0, 0, 0], ["Zn", "4c", 0, 0.3716, 0.25], ["Sn", "4c", 0, 0.6748, 0.25]], "relaxed_in": "r²SCAN", "starting_structure": "a calculated one from the Alexandria database"}, "values": {"sites": {"Zn1": {"Vzz_1e21_V_per_m2": -3.76, "asymmetry": 0.2, "Vzz_axis": "at 43° to its shortest bond (to Zn)", "isotope": "67Zn", "quadrupole_coupling_size_MHz": 11.1, "highest_NQR_line_MHz": 3.3}, "Zn2": {"Vzz_1e21_V_per_m2": -2.34, "asymmetry": 0.67, "Vzz_axis": "along c", "isotope": "67Zn", "quadrupole_coupling_size_MHz": 6.92, "highest_NQR_line_MHz": 1.93}, "Sn": {"Vzz_1e21_V_per_m2": -7.49, "asymmetry": 0.46}}}, "ground_state": {"method": "r²SCAN", "program": "dft", "energy_above_hull_meV_per_atom": 124, "magnetic_order": "none"}, "notes_on_the_results": {"notes": ["At Sn, a coarser mesh of k-points may change the gradient by up to a quarter, or by 0.04 × 10²¹ V/m² where it is small."]}, "run_times": {"this_property": ["r²SCAN single point with electric field gradients (6 atoms, 3,840 k-points): 13 s on 16 vCPUs (AMD EPYC).", "r²SCAN single point with electric field gradients (6 atoms, 1,728 k-points): 27 s on 4 vCPUs (AMD EPYC).", "Together these used 5.3 vCPU-minutes."]}}